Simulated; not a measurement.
{"formula": "Sc2ZrAg", "space_group": "P4/mmm", "property": "Bader charges", "method": {"name": "r²SCAN, with Bader's analysis of the density", "program": "our DFT code", "known_error": "In our tests on over 100 crystals, our DFT code's and VASP's mean charges of an element differed by 0.01 e in the median, and by about 0.3 e at most, in perchlorates, where our DFT code's match a calculation with all the electrons."}, "notes": ["A Bader charge is not an oxidation state: in a salt it's usually smaller, and in an alloy it also counts how the atoms share the space.", "Our own script averages the atoms' charges, and gives any maximum of the density on a bond between two like atoms of a non-metal or metalloid to those atoms.", "Electrons between the atoms, as in an electride, count as an atom's unless the density has a maximum there."], "structure": {"cell": {"a": 3.243, "c": 8.317}, "sites": [["Sc", "2g", 0, 0, 0.2697], ["Zr", "1c", 0.5, 0.5, 0], ["Ag", "1d", 0.5, 0.5, 0.5]], "relaxed_in": "r²SCAN", "starting_structure": "a calculated one from the Alexandria database"}, "values": {"mean_charges_e": {"Sc": 1.24, "Zr": -1.03, "Ag": -1.45}, "mean_basin_volumes_Å3": {"Sc": 13.9, "Zr": 31.9, "Ag": 27.8}}, "ground_state": {"method": "r²SCAN", "program": "our DFT code", "energy_above_hull_meV_per_atom": 29, "magnetic_order": "none"}, "run_times": {"this_property": ["Our DFT code, r²SCAN single point with Bader charges (4 atoms, 2,400 k-points): 17 s on 4 vCPUs (AMD EPYC)."]}}